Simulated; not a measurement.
{"formula": "Y3IrPd2", "space_group": "Cmmm", "property": "optical response and colour of a metal", "method": {"name": "r²SCAN", "program": "dft", "known_error": "In our tests on 21 metals, its reflectance near 633 nm missed the measured one by 4 percentage points in the median, but by 19 to 28 in copper, TiN and AuAl₂, and in an earlier test by 38 in VN."}, "notes": ["The spectrum is that of independent particles, without local fields or spin–orbit coupling. The free electrons' damping isn't calculated, but taken as 0.1 eV. The transitions between bands are smeared by 0.1 eV, and their lifetimes, which would smooth peaks and dips, are left out.", "A reflectance is a flat surface's at normal incidence, and the colour is that of its mirror reflection in daylight. They and ε are means over polarisations. The film is free-standing and has that mean ε, and the sunlight is AM1.5G. The sphere is far smaller than the wavelength, and a value for a range is a mean over photon energy.", "The lowest plasmon is taken as the first energy at which ε₁ rises through zero with an ε₂ under 2, or under 5 if that zero is sharp. The strongest peak of energy loss can lie far higher. Over 8 eV ε₁ often grazes zero, so the plasmon can be many eV wide, and another zero could have counted. Its energy hasn't been tested against measurement."], "structure": {"cell": {"a": 4.898, "b": 14.696, "c": 6.968}, "sites": [["Y", "4k", 0, 0, 0.2446], ["Y", "8n", 0, 0.3311, 0.2419], ["Ir", "4i", 0, 0.1643, 0], ["Pd", "2b", 0.5, 0, 0], ["Pd", "2c", 0.5, 0, 0.5], ["Pd", "4j", 0, 0.1673, 0.5]], "relaxed_in": "r²SCAN", "starting_structure": "a calculated one from the Alexandria database"}, "values": {"unscreened_plasma_energy_of_free_electrons_eV": 5.18, "least_unscreened_plasma_energy_over_polarisations_eV": 5.03, "polarisation_of_plasmon_and_onset": "none, as they are those of the mean ε", "lowest_plasmon_eV": 11.25, "interband_onset_eV": null, "reflectance_percent": {"450 nm": 38, "550 nm": 45, "633 nm": 57, "650 nm": 59}, "permittivity_at_633_nm": {"ε1": -5.6, "ε2": 9.8}, "interband_ε2": {"0.5 eV": 51, "0.75 eV": 25, "1 eV": 19, "1.25 eV": 18, "1.5 eV": 14, "2 eV": 9.1, "3 eV": 7.0, "5 eV": 11}, "plasmonic_quality_−ε1/ε2_at_633_nm": 0.57, "colour_CIELAB": {"L*": 74, "a*": 6, "b*": 10, "C*": 12}, "sunlight_absorbed_by_an_opaque_piece_percent": 39, "daylight_through_a_10_nm_film_percent": 44, "width_of_hyperbolic_range_eV": 0.0, "absorption_of_a_small_sphere_in_water_um2_per_um3": {"400 to 700 nm": 27, "700 to 1350 nm": 6.7}, "mean_interband_ε2_from_800_to_2500_nm": 22}, "ground_state": {"method": "r²SCAN", "program": "dft", "energy_above_hull_meV_per_atom": 18, "magnetic_order": "none"}, "notes_on_the_results": {"notes": ["The free electrons' plasma energy is 5.18 eV (5.1 along a, 5.0 along b and 5.4 along c). The mean ε₁ first rises through zero at 2.72 eV, but with an ε₂ of 8.0 that is too damped to count as a plasmon. The lowest zero that is sharp, or has little loss, is the plasmon at 11.25 eV.", "Up to 8 eV, the mean ε₂ of the transitions between bands has a local peak of 11 at 5.0 eV. It is already over 1 at 0.3 eV, the lowest energy that is looked at, so no onset is given. A clear window, in which it stays under 1 just above the plasmon, is looked for only where the plasmon lies under 5 eV.", "Between 0.5 and 5 eV, a small sphere of it in water absorbs with its most prominent peak at 3.00 eV, where its cross-section for each volume is 34 μm² per μm³ and ε is 0.59 + 6.5i for the polarisation that absorbs most. The sphere's plasmon needs ε₁ near −3.5 and a small ε₂.", "From 2.62 eV to 2.82 eV, ε₁ is negative for one polarisation and positive for another, and that is the widest of several such stretches. But to count as hyperbolic it has to be larger in size than ε₂ in both, and no such range is 0.05 eV wide. Within that stretch it comes nearest at 2.70 eV, where ε is −0.14 + 8.2i along a, 0.31 + 8.1i along b and −0.30 + 7.8i along c."]}, "run_times": {"this_property": ["r²SCAN single point with independent-particle optics (12 atoms, 270 k-points, 135-point k-mesh for the optics, 221 bands, k·p interpolation between the k-points): 2.8 min on 4 vCPUs (AMD EPYC)."]}}